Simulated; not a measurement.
{"material": "amorphous SiO₂/largely crystalline HfO₂ with an oxide layer of W, at 10.9×10¹⁴ cations/cm²", "family": "thinner and thicker dipole layers between amorphous silica and largely crystalline hafnia", "design": {"dopant": "W", "codopant": null, "share": 50, "cations": 12}, "added_cations_1e14_per_cm2": {"W": 10.88}, "method": "Learned potentials made this structure. NEP89 quenched the two films, and PET-MAD relaxed them, and then, with every mass set to 25 u, melted the middle of the stack at 5000 K, held it at 3200 K for 4.5 ps, cooled it to 1400 K in 9 ps and then to 100 K, and relaxed it. r²SCAN at 500 eV (PAW, Γ point, dipole correction) then relaxed it for up to 12 steps, towards 0.12 eV/Å. Atoms tagged 0 stayed where the potentials put them, and those tagged 2 moved as one body. The undoped stacks' and crystalline oxides' values were calculated beforehand in the DFT code, with the same PAW files. A threshold shift is the vacuum step of a blank, which is the same stack with a layer of HfO₂, less this stack's. Each film's order is measured by the strongest Bragg peak of its outermost 12 cations, which is 1 in a perfect crystal. With only that many atoms, even a glass has a sizeable peak by chance. They are mostly atoms that are held during the melt, so either film can be less ordered nearer the layer. A cell counts only if a chain of bonds to oxygen joins the silica to the hafnia. By our own rule, a bond is within 1.25 times the sum of two covalent radii, or 3.1 Å for Ag, Cd, Hg, Tl, Pb, Bi and Po. This test wasn't applied to the blank's cells, or to those of the check against measurements. The blank's layer has as many cations as this one. What HSE06 adds to the blank is taken from a blank with eight.", "check_against_measurements": "At this dose the method failed its check. With La, Al and Y, mean shifts from the blank were 0.37 V off, where predicting no shift gives 0.29, though the three came out in the measured order. From the stack with no layer, which wasn't the check's zero, they were 0.20 V off. The measured values were interpolated or scaled from other doses, and the other elements and quantities are unchecked at this one. No measured shift was compared for W.", "limits": "There is no silicon channel, gate metal or fixed charge, and the layer was put at the interface by hand. The potentials have no explicit long-range electrostatics. PET-MAD's energies favour large dipoles more than r²SCAN's do, so it probably exaggerates differences between layers. The slab's free faces can set its gap. The melt's height is fixed by an assumed volume for each oxide, which the added thickness mostly repeats.", "zero_of_the_shifts": "The blank only adds HfO₂ to HfO₂, which should shift nothing, yet its vacuum step lies 0.41 ± 0.05 V from that of the stack with no layer, for an unknown cause. So the zero of these shifts is unsure by about that much, and those from the blank were mostly more negative than the measured ones. This layer's mean shift is negative from the blank and positive from the stack with no layer, so the calculation doesn't show which way it moves a threshold.", "threshold_shift_of_all_cells_V": {"mean": -0.392, "standard_error": 0.086, "cells": 108, "mean_from_the_stack_with_no_layer": 0.01}, "left_out_of_the_mean_because": "the gap was under 0.2 eV", "r2SCAN": {"vacuum_step_hafnia_less_silica_eV": -3.835, "slab_gap_eV": 0.04, "highest_filled_state_shares": {"O": 0.96, "Si": 0.04, "Hf": 0.0, "W": 0.0}, "lowest_empty_state_shares": {"O": 0.38, "Si": 0.0, "Hf": 0.04, "W": 0.58}, "threshold_shift_V": 2.08, "largest_force_left_eV_per_angstrom": 0.098, "dopants": {"W": {"effective_coordination_number": 4.22, "oxygen_bond_angstrom": 1.816, "share_of_its_oxygens_on_Si": 0.11, "share_of_its_oxygens_on_Hf": 0.41}}, "strongest_Bragg_peak_of_the_outermost": {"Hf": 1.0, "Si": 0.61}, "fewest_bonds_to_cut_to_part_the_films": 5, "Si_O_Si_bridges": 46, "oxygens_on_one_Si": 5, "O_O_bonds": 0}, "structure_from_the_learned_potentials": {"cell_angstrom": [10.5, 10.5, 33.0], "elements": "O O O O O O O O O Si O O Si Si O Si Si Si O O O O O O O Si O O O O O Si O O O O O O O O O O Si Si Si O Si O O O Si O O O Si Si O O Si Si Si O Si O Si Si O O Si O Si Si O Hf O O Hf Hf Hf O O Hf Hf O O O O Hf O O O O Hf Hf Hf Hf Hf O O O O Hf Hf O O O Hf O Hf O O O Hf Hf O O Hf O O Hf O Hf O O O Hf Hf O O O O O O Hf O O O O O O O O O O O O W O W O O W O O W O W O W O O O O O O O O W O W O O O O O W O O O O O W O O W O O O W O O O", "tags": "011011101101010001010010001001110010000111001101111111010001000001001111211122121221111211221111112221122222122211212222221212211111221222121111111111111111111111111111111111111111111111111111", "positions_angstrom": [[2.528, 2.356, 7.833], [2.474, 8.207, 10.838], [9.805, 10.408, 10.865], [9.384, 2.866, 5.56], [3.059, 2.47, 12.281], [9.759, 3.408, 10.864], [8.475, 6.915, 21.604], [5.701, 1.542, 8.218], [5.18, 1.846, 10.811], [1.437, 7.3, 9.976], [9.777, 0.232, 5.83], [1.269, 5.821, 10.493], [1.121, 2.605, 8.607], [9.771, 0.67, 12.302], [4.651, 5.591, 5.29], [5.046, 5.304, 8.445], [5.757, 1.38, 6.606], [10.397, 9.614, 9.613], [10.267, 6.33, 7.646], [7.565, 4.121, 12.187], [6.161, 8.542, 7.948], [0.676, 4.146, 8.45], [1.75, 1.102, 19.287], [8.3, 8.687, 6.278], [2.06, 7.514, 8.431], [2.782, 2.344, 6.214], [3.18, 0.187, 11.115], [6.246, 7.569, 5.505], [6.214, 5.723, 7.413], [10.497, 8.055, 10.019], [1.439, 10.094, 9.272], [10.475, 4.954, 11.134], [2.756, 3.814, 5.526], [6.211, 10.37, 6.131], [7.463, 2.584, 9.939], [10.495, 1.789, 7.766], [9.468, 9.701, 8.284], [2.093, 6.323, 6.121], [4.251, 1.66, 5.992], [4.067, 9.301, 9.099], [1.487, 2.304, 10.144], [6.118, 8.507, 10.585], [6.706, 8.83, 6.451], [8.045, 3.649, 6.147], [2.79, 9.595, 10.042], [4.766, 0.514, 13.083], [3.29, 5.213, 6.109], [6.996, 6.662, 12.293], [0.652, 1.475, 12.507], [4.811, 6.66, 9.31], [4.06, 1.312, 11.815], [5.41, 4.018, 9.327], [7.403, 9.251, 12.739], [4.958, 8.257, 12.93], [1.117, 7.121, 7.16], [8.287, 2.953, 11.28], [1.428, 1.684, 5.566], [7.371, 4.934, 5.318], [9.78, 4.975, 8.412], [1.506, 2.637, 11.761], [6.162, 5.963, 5.808], [6.855, 2.518, 6.17], [9.676, 9.382, 6.714], [8.59, 4.231, 7.587], [10.389, 1.69, 6.134], [5.269, 8.224, 9.239], [3.717, 4.89, 7.639], [0.492, 8.458, 6.468], [6.412, 8.153, 12.123], [9.356, 5.45, 9.861], [5.91, 2.49, 9.53], [8.107, 5.563, 12.668], [3.557, 9.042, 27.71], [9.673, 4.482, 18.342], [8.227, 8.632, 18.321], [7.402, 9.249, 20.655], [1.808, 2.641, 27.279], [1.808, 7.89, 27.277], [0.187, 1.204, 20.659], [7.06, 6.601, 27.646], [6.918, 5.564, 24.086], [3.557, 5.226, 26.179], [5.308, 7.889, 27.278], [1.732, 5.645, 21.89], [9.365, 2.892, 20.537], [10.017, 5.667, 16.837], [7.575, 8.05, 23.728], [0.061, 10.476, 26.178], [0.165, 5.3, 23.92], [6.539, 3.093, 22.894], [0.056, 3.792, 27.703], [5.307, 9.356, 25.89], [1.74, 1.396, 23.647], [4.672, 4.034, 23.1], [5.677, 7.252, 23.706], [1.47, 6.869, 20.169], [0.319, 4.183, 21.85], [10.361, 7.781, 23.478], [0.059, 6.602, 27.646], [3.559, 1.352, 27.652], [1.808, 4.105, 25.888], [3.419, 9.442, 22.383], [3.306, 2.058, 20.775], [8.81, 9.36, 25.886], [1.81, 1.379, 25.698], [8.811, 6.631, 25.692], [8.808, 2.639, 27.272], [0.059, 9.044, 27.703], [9.264, 9.454, 23.302], [7.055, 3.79, 27.699], [5.305, 1.377, 25.692], [7.059, 1.35, 27.643], [1.8, 6.805, 23.533], [8.785, 6.289, 23.563], [5.308, 6.628, 25.694], [5.416, 8.866, 22.319], [5.306, 2.64, 27.273], [8.807, 4.109, 25.884], [8.814, 1.38, 25.69], [0.057, 5.225, 26.177], [1.81, 6.627, 25.694], [7.058, 10.474, 26.177], [0.204, 0.02, 24.114], [3.558, 3.793, 27.705], [3.641, 9.855, 18.032], [7.057, 5.226, 26.177], [3.558, 10.475, 26.183], [8.797, 4.461, 22.402], [8.606, 0.254, 16.224], [3.296, 2.597, 22.952], [3.473, 5.269, 24.079], [6.877, 4.348, 20.446], [1.811, 9.354, 25.886], [8.809, 7.892, 27.274], [6.187, 0.35, 17.922], [3.558, 6.6, 27.649], [0.058, 1.351, 27.649], [5.306, 4.107, 25.883], [1.976, 8.168, 21.697], [7.058, 9.042, 27.703], [8.35, 6.007, 18.969], [0.25, 2.361, 22.726], [3.276, 0.012, 24.013], [3.595, 7.838, 23.688], [1.084, 4.13, 12.149], [7.064, 1.102, 14.33], [7.677, 3.246, 21.487], [5.373, 2.589, 16.584], [1.976, 2.508, 18.0], [8.477, 1.646, 12.188], [4.384, 3.876, 21.053], [5.105, 5.668, 20.275], [2.579, 4.11, 18.248], [0.54, 6.866, 14.489], [4.68, 0.888, 17.329], [7.886, 3.647, 17.756], [6.204, 4.045, 17.223], [1.56, 3.033, 20.709], [7.757, 10.067, 14.463], [0.204, 2.878, 17.696], [3.56, 8.2, 15.628], [7.13, 1.494, 20.924], [3.566, 6.476, 20.138], [6.234, 5.192, 15.986], [4.864, 7.33, 17.838], [10.158, 7.86, 19.899], [7.324, 0.084, 23.214], [6.488, 10.373, 21.652], [5.29, 5.88, 22.187], [8.379, 7.513, 19.886], [2.712, 1.828, 16.572], [9.502, 10.273, 13.625], [4.478, 0.187, 15.693], [4.042, 1.925, 18.854], [2.64, 9.568, 13.718], [3.446, 8.154, 17.392], [0.209, 5.22, 19.93], [6.301, 9.139, 15.034], [9.623, 5.832, 12.243], [0.424, 9.398, 17.241], [5.234, 4.765, 18.596], [9.342, 9.932, 17.617], [8.341, 5.688, 14.331], [9.743, 10.254, 21.618], [4.284, 9.535, 14.093], [2.051, 0.54, 21.749], [4.691, 0.47, 21.335], [8.898, 8.237, 15.611], [9.58, 6.635, 15.307], [2.046, 7.332, 18.26], [6.284, 6.958, 20.038], [9.582, 0.58, 18.987]]}, "structure_after_r2SCAN": {"cell_angstrom": [10.5, 10.5, 33.0], "elements": "O O O O O O O O O Si O O Si Si O Si Si Si O O O O O O O Si O O O O O Si O O O O O O O O O O Si Si Si O Si O O O Si O O O Si Si O O Si Si Si O Si O Si Si O O Si O Si Si O Hf O O Hf Hf Hf O O Hf Hf O O O O Hf O O O O Hf Hf Hf Hf Hf O O O O Hf Hf O O O Hf O Hf O O O Hf Hf O O Hf O O Hf O Hf O O O Hf Hf O O O O O O Hf O O O O O O O O O O O O W O W O O W O O W O W O W O O O O O O O O W O W O O O O O W O O O O O W O O W O O O W O O O", "tags": "011011101101010001010010001001110010000111001101111111010001000001001111211122121221111211221111112221122222122211212222221212211111221222121111111111111111111111111111111111111111111111111111", "positions_angstrom": [[2.528, 2.356, 7.833], [2.454, 8.179, 10.843], [9.739, 10.341, 10.916], [9.384, 2.866, 5.56], [2.993, 2.431, 12.309], [9.709, 3.403, 10.908], [8.233, 6.884, 21.804], [5.701, 1.542, 8.218], [5.125, 1.85, 10.815], [1.422, 7.281, 9.966], [9.777, 0.232, 5.83], [1.236, 5.814, 10.521], [1.121, 2.605, 8.607], [9.705, 0.647, 12.321], [4.651, 5.591, 5.29], [5.046, 5.304, 8.445], [5.757, 1.38, 6.606], [10.361, 9.593, 9.63], [10.267, 6.33, 7.646], [7.511, 4.115, 12.21], [6.161, 8.542, 7.948], [0.676, 4.146, 8.45], [1.508, 0.991, 19.442], [8.3, 8.687, 6.278], [2.06, 7.514, 8.431], [2.782, 2.344, 6.214], [3.173, 0.129, 11.146], [6.246, 7.569, 5.505], [6.214, 5.723, 7.413], [10.48, 8.032, 10.022], [1.4, 10.094, 9.324], [10.445, 4.949, 11.152], [2.756, 3.814, 5.526], [6.211, 10.37, 6.131], [7.426, 2.556, 9.968], [10.495, 1.789, 7.766], [9.468, 9.701, 8.284], [2.093, 6.323, 6.121], [4.251, 1.66, 5.992], [4.027, 9.291, 9.078], [1.447, 2.289, 10.157], [6.042, 8.571, 10.606], [6.706, 8.83, 6.451], [8.045, 3.649, 6.147], [2.764, 9.564, 10.043], [4.7, 0.52, 13.114], [3.29, 5.213, 6.109], [6.948, 6.679, 12.234], [0.589, 1.446, 12.529], [4.819, 6.662, 9.325], [4.002, 1.305, 11.8], [5.404, 4.017, 9.337], [7.306, 9.235, 12.826], [4.894, 8.247, 12.969], [1.117, 7.121, 7.16], [8.233, 2.941, 11.302], [1.428, 1.684, 5.566], [7.371, 4.934, 5.318], [9.78, 4.975, 8.412], [1.445, 2.611, 11.767], [6.162, 5.963, 5.808], [6.855, 2.518, 6.17], [9.676, 9.382, 6.714], [8.59, 4.231, 7.587], [10.389, 1.69, 6.134], [5.248, 8.233, 9.219], [3.717, 4.89, 7.639], [0.492, 8.458, 6.468], [6.33, 8.161, 12.122], [9.341, 5.432, 9.871], [5.88, 2.483, 9.526], [8.043, 5.575, 12.633], [3.247, 8.861, 27.892], [9.394, 4.42, 18.428], [7.944, 8.48, 18.463], [7.081, 9.118, 20.783], [1.498, 2.46, 27.462], [1.499, 7.71, 27.459], [-0.095, 1.027, 20.758], [6.75, 6.42, 27.828], [6.626, 5.4, 24.279], [3.247, 5.046, 26.361], [4.998, 7.709, 27.46], [1.406, 5.495, 22.068], [9.066, 2.672, 20.774], [9.717, 5.6, 16.928], [7.256, 7.888, 23.947], [-0.248, 10.296, 26.361], [-0.154, 5.154, 24.123], [6.25, 2.944, 23.087], [-0.254, 3.611, 27.885], [4.997, 9.176, 26.072], [1.437, 1.227, 23.814], [4.368, 3.853, 23.282], [5.366, 7.092, 23.894], [1.21, 6.719, 20.296], [0.01, 4.036, 21.988], [10.082, 7.635, 23.693], [-0.251, 6.422, 27.828], [3.25, 1.171, 27.834], [1.499, 3.925, 26.07], [3.111, 9.275, 22.556], [3.012, 1.887, 20.924], [8.5, 9.18, 26.068], [1.5, 1.198, 25.88], [8.502, 6.451, 25.874], [8.498, 2.458, 27.455], [-0.251, 8.863, 27.886], [8.968, 9.29, 23.45], [6.745, 3.609, 27.881], [4.995, 1.197, 25.874], [6.749, 1.17, 27.825], [1.479, 6.64, 23.704], [8.478, 6.139, 23.735], [4.998, 6.448, 25.876], [5.116, 8.715, 22.524], [4.996, 2.459, 27.455], [8.498, 3.928, 26.067], [8.504, 1.2, 25.872], [-0.252, 5.045, 26.36], [1.501, 6.447, 25.876], [6.748, 10.293, 26.359], [-0.121, -0.129, 24.295], [3.248, 3.612, 27.888], [3.358, 9.971, 18.08], [6.747, 5.045, 26.36], [3.248, 10.294, 26.365], [8.484, 4.347, 22.542], [8.426, 0.22, 16.341], [3.016, 2.405, 23.124], [3.163, 5.073, 24.266], [6.577, 4.155, 20.599], [1.501, 9.174, 26.068], [8.5, 7.712, 27.456], [5.894, 0.504, 17.96], [3.248, 6.42, 27.832], [-0.251, 1.17, 27.832], [4.996, 3.926, 26.065], [1.684, 8.005, 21.847], [6.749, 8.861, 27.885], [8.077, 5.875, 19.177], [0.008, 2.283, 22.953], [2.967, -0.175, 24.198], [3.281, 7.66, 23.868], [1.04, 4.108, 12.17], [7.021, 1.152, 14.351], [7.382, 3.075, 21.674], [5.021, 2.738, 16.627], [1.698, 2.507, 18.207], [8.424, 1.634, 12.214], [4.097, 3.708, 21.236], [4.839, 5.496, 20.475], [2.17, 4.164, 18.406], [0.282, 6.93, 14.65], [4.373, 0.993, 17.363], [7.591, 3.572, 17.889], [5.957, 4.096, 17.335], [1.267, 2.884, 20.856], [7.655, 10.101, 14.508], [-0.118, 2.732, 17.984], [3.451, 8.172, 15.836], [6.782, 1.343, 21.092], [3.293, 6.285, 20.336], [6.125, 5.33, 16.192], [4.685, 7.521, 18.172], [9.887, 7.711, 20.032], [7.035, -0.086, 23.37], [6.172, 10.215, 21.814], [4.985, 5.71, 22.398], [8.106, 7.414, 20.048], [2.387, 1.899, 16.721], [9.393, 10.293, 13.693], [4.235, 0.282, 15.742], [3.704, 1.99, 18.978], [2.597, 9.461, 13.833], [3.247, 8.216, 17.575], [-0.079, 5.079, 20.06], [6.13, 9.246, 15.099], [9.576, 5.807, 12.276], [0.164, 9.229, 17.341], [4.958, 4.74, 18.729], [9.08, 9.765, 17.693], [8.171, 5.749, 14.322], [9.467, 10.107, 21.783], [4.259, 9.555, 14.121], [1.733, 0.376, 21.921], [4.355, 0.274, 21.465], [8.612, 8.23, 15.797], [9.318, 6.637, 15.424], [1.861, 7.359, 18.488], [6.03, 6.778, 20.28], [9.338, 0.359, 19.11]]}, "notes_on_the_results": {"note": "This is one small cell. Its step scatters from cell to cell by 0.6 to 1.2 V, depending on the layer, so only the mean of many is a prediction. A state's shares are as the DFT code divides it among the atoms, and another division would give other shares. In 25 of the 108 cells in the mean, cutting 3 bonds or fewer would part the two films. The other 83 have a mean shift of −0.36 ± 0.10 V."}, "run_times": ["melt and quench of 2 cells with the learned potential PET-MAD, 64 runs (192 atoms): 2,823 to 6,207 s each on 4 vCPUs (AMD EPYC, Intel Xeon).", "r²SCAN relaxation, 128 runs (192 atoms): 179 to 1,510 s each on 16 vCPUs (AMD EPYC, Intel Xeon).", "HSE06 single point, 4 runs (192 atoms): 663 to 1,367 s each on 16 vCPUs (AMD EPYC, Intel Xeon)."]}